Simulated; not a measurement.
{"formula": "Li4Al3Ge3O12I", "space_group": "P-43n", "property": "elastic stiffness", "method": {"name": "r²SCAN, from the stresses under strains of about 1% with the atoms relaxed, at 0 K", "program": "dft", "known_error": "In our tests of r²SCAN on semiconductors and insulators without moments, the bulk modulus was typically 6% from the measured one (167 crystals), and the shear modulus 4%, mostly too high (57)."}, "notes": ["The constants are the independent ones, in Voigt's notation.", "The first three moduli are a polycrystal's, as Hill's means of Reuss's and Voigt's bounds, and they give the sound speeds and the Debye temperature. The hydrostatic bulk modulus is a single crystal's, in the limit of zero pressure. The minimum conductivity is Cahill's estimate of what vibrations alone would carry in the same solid fully disordered, at high temperature, and isn't the crystal's.", "An elastically stable crystal can still have unstable vibrations.", "The values leave out spin–orbit coupling.", "The remaining notes are on the crystal's structure and ground state.", "The gap in r²SCAN is typically 20 to 30% too narrow, by our tests.", "With spin–orbit coupling a gap in r²SCAN is usually too narrow, so it needn't be nearer the real one than the gap without."], "caution": "The crystal's structure or ground state is in some doubt; see the notes after the results.", "structure": {"cell": {"a": 8.725}, "sites": [["Li", "8e", 0.1897, 0.1897, 0.1897], ["Al", "6c", 0.25, 0.5, 0], ["Ge", "6d", 0.25, 0, 0.5], ["O", "24i", 0.0926, 0.3602, 0.6404], ["I", "2a", 0, 0, 0]], "relaxed_in": "r²SCAN", "starting_structure": "a calculated one from the Materials Project"}, "values": {"bulk_modulus_GPa": 57.2, "shear_modulus_GPa": 30.3, "young_modulus_GPa": 77.2, "poisson_ratio": 0.28, "elastically_stable": true, "elastic_constants_GPa": {"C11": 83.6, "C12": 44.0, "C44": 40.2}, "density_g_per_cm3": 3.23, "hydrostatic_bulk_modulus_GPa": 57.2, "bulk_modulus_bounds_GPa": [57.2, 57.2], "shear_modulus_bounds_GPa": [28.5, 32.0], "universal_anisotropy_index": 0.63, "bulk_over_shear_modulus": 1.89, "young_moduli_along_x_y_z_GPa": [53.3, 53.3, 53.3], "linear_compressibilities_along_x_y_z_per_TPa": [5.83, 5.83, 5.83], "longitudinal_sound_speed_km_per_s": 5.5, "transverse_sound_speed_km_per_s": 3.06, "mean_sound_speed_km_per_s": 3.41, "debye_temperature_K": 417, "minimum_lattice_thermal_conductivity_W_per_m_K": 1.1}, "ground_state": {"method": "r²SCAN", "program": "dft", "energy_above_hull_meV_per_atom": 0, "magnetic_order": "none"}, "notes_on_the_results": {"notes": ["The remaining notes are on the crystal's structure and ground state.", "The competing phase LiI in space group P6_3mc has its ions in tetrahedra, and isn't the usual form, which is rock salt.", "The ground state's band edges weren't searched for again with spin–orbit coupling, so its gap with that may be too wide."]}, "run_times": {"this_property": ["r²SCAN relaxation in a fixed cell for the elastic constants, 3 runs (46 atoms, 32 k-points): from 13 s (1 step) to 59 s (5 steps) on 16 vCPUs (AMD EPYC), summing to 2.2 min."]}}